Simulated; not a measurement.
{"formula": "RhAsTe", "space_group": "P2_13", "property": "spin–orbit splittings at the band edges", "method": {"name": "r²SCAN with spin–orbit coupling", "program": "dft", "known_error": "In our tests on 11 semiconductors with no atom heavier than tellurium, r²SCAN's split-off energies were typically 5% under the measured ones (in Carrier and Wei, arXiv:cond-mat/0403409), while its gaps are usually too narrow, and its spin splittings have had only one test against measurement (Sakano et al., arXiv:1205.3005)."}, "notes": ["The bands, and so the gap, were made self-consistent with spin–orbit coupling, with no atom moved.", "Coordinates of k are in the reciprocal axes of the conventional cell."], "caution": "The crystal's structure or ground state is in some doubt; see the notes after the results.", "structure": {"cell": {"a": 6.204}, "sites": [["Rh", "4a", 0.2608, 0.2608, 0.2608], ["As", "4a", 0.8721, 0.8721, 0.8721], ["Te", "4a", 0.6281, 0.6281, 0.6281]], "relaxed_in": "r²SCAN", "starting_structure": "a calculated one from the Alexandria database"}, "values": {"r²SCAN_gap_without_the_coupling_eV": 0.71, "r²SCAN_gap_with_the_coupling_eV": 0.66, "valence_top_at": "near k = (0.37, 0.35, 0)", "conduction_bottom_at": "near k = (0.15, 0, 0.1)", "valence_spin_splitting_meV": 65, "conduction_spin_splitting_meV": 39}, "ground_state": {"method": "r²SCAN", "program": "dft", "energy_above_hull_meV_per_atom": 8, "magnetic_order": "none"}, "notes_on_the_results": {"notes": ["Without the coupling, neither edge is a threefold level that lies clear of the other bands, so no split-off energy is given.", "Spins at the valence edge: the band's two branches lie 65 meV apart. The edge lies 0.194 Å⁻¹ from M, where time reversal makes them meet, and 451 meV higher than the band there. That is more than the splitting, so the edge has been moved by something else, and no linear coefficient describes it.", "Spins at the conduction edge: the band's two branches lie 39 meV apart. The edge lies 0.181 Å⁻¹ from Γ, where time reversal makes them meet, and 49 meV lower than the band there. That is more than the splitting, so the edge has been moved by something else, and no linear coefficient describes it.", "The remaining notes are on the crystal's structure and ground state.", "The crystal lies 8 meV per atom above another structure of this formula, one built by analogy in space group Pbca.", "Without spin–orbit coupling, a narrow gap in r²SCAN of a compound of Sb, Te, Hg or Tl can be too wide as well as too narrow."]}, "run_times": {"this_property": ["r²SCAN+SOC single point with band energies (12 atoms, 54 k-points, with a search for the band edges over many further k-points): 62 s on 16 vCPUs (AMD EPYC)."]}}